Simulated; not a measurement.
{"formula": "Fe2AlSi", "space_group": "P4/mmm", "property": "pair of antisites", "of": {"defect": "Al and Si on each other's sites", "charge": 0}, "method": {"name": "r²SCAN supercell, relaxed in a fixed cell", "program": "dft", "known_error": "It wasn't checked against measurement; in our tests larger cells changed it by up to 0.52 eV, and may change it by more where the two atoms aren't neighbours or leave their sites."}, "notes": ["Two nearby atoms of unlike elements, from among Al, Fe and Si, were exchanged in a ferromagnetic supercell of 64 atoms that repeats every 9.6 Å, and all atoms were relaxed in the fixed cell.", "The remaining notes are on the crystal's structure and ground state.", "r²SCAN puts the magnetic metals Cr, Fe and Co too low in energy beside many of their compounds, so one that has been made can seem unstable, most of all where that element is among its competing phases."], "caution": "The crystal's structure or ground state is in some doubt; see the notes after the results.", "values": {"energy_to_exchange_two_nearby_atoms_eV": 0.11}, "structure": {"cell": {"a": 2.779, "c": 5.578}, "sites": [["Fe", "2g", 0, 0, 0.2659], ["Al", "1c", 0.5, 0.5, 0], ["Si", "1d", 0.5, 0.5, 0.5]], "relaxed_in": "r²SCAN", "starting_structure": "a calculated one from the Alexandria database"}, "ground_state": {"method": "r²SCAN", "program": "dft", "energy_above_hull_meV_per_atom": 28, "magnetic_order": "ferromagnetic", "kind_of_order_is_decided_in_this_method": false}, "notes_on_the_results": {"notes": ["The cheapest pair is Al–Si (2.79 Å), whose exchange takes 0.11 eV.", "The mean distance to the atoms that were nearest to each site goes from 2.46 to 2.42 Å with Si on Al's site (8 Fe) and from 2.36 to 2.40 Å with Al on Si's site (8 Fe).", "A learned potential (PET-OMat) gave DFT its first guess, and found no other low minimum by pushing the atoms around this pair, leaving aside any in which it goes back. Further pairs were relaxed only with that potential, which puts Al–Fe (2.46 Å) and Fe–Si (2.36 Å) higher, though it can misrank them.", "The remaining notes are on the crystal's structure and ground state.", "The magnetic order is undecided, since the lowest states are too close to rank with confidence. DFT often gives a metal weak moments that the real one lacks, so this one's may not be real."]}, "run_times": {"this_property": ["The learned potential PET-OMat, relaxations of a supercell with an antisite pair (64 atoms, 3 defect positions): 28 s on 16 vCPUs (AMD EPYC).", "r²SCAN relaxation in a fixed cell, 2 runs (64 atoms, 3×3×3 k-mesh, spin-polarised, 4 steps): 56 to 67 s each on 16 vCPUs (AMD EPYC).", "r²SCAN single point, 2 runs (4 atoms, spin-polarised): 8 s (432 k-points) and 20 s (3,456 k-points) on 4 vCPUs (AMD EPYC).", "r²SCAN single point (64 atoms, 6×6×6 k-mesh, spin-polarised): 2.8 min on 16 vCPUs (AMD EPYC).", "Together these used 87 vCPU-minutes.", "Its runs, timed or not, include those on the perfect crystal."]}}